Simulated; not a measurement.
{"material": "Zr₅Si₃ on 6H-SiC(0001)", "family": "contacts to silicon carbide", "design": {"semiconductor": "6H-SiC", "face": "(0001)", "contact": "Zr5Si3"}, "name": "Zr₅Si₃ on 6H-SiC(0001)", "semiconductor": "6H-SiC", "semiconductor_face": "(0001)", "contact": "Zr5Si3", "contact_structure": "Mn₅Si₃ type", "contact_space_group": "P6_3/mcm", "spin": "none, so any magnetic order is left out", "terminating_element": null, "segregated_element": null, "method": "Periodic cells of alternating semiconductor and contact, each with two interfaces and its own orientation of the contact, which takes the strain. The learned potential PET-MAD chose each cell's endings and arrangement. Our DFT code then relaxed all but the semiconductor's middle in r²SCAN (PAW, 480 eV). A barrier joins r²SCAN's Fermi level to the bulk's HSE06 band edges through the electrostatic potential in that middle, with spin–orbit coupling in the valence edge. It is the named face's, and the interface energy is the mean of that face's and the opposite one's. The interface energy is against the bulk semiconductor and the strained contact, whose strain energy is the learned potential's, at the chemical potentials given, which are in the middle of any range that is left free, and against the pure element for any added atoms. That with no reservoir has each cell at the potentials that favour it least, of those that the two crystals allow. A relaxation has settled once its forces are under 0.12 eV/Å and the next step promises under 0.03 eV, or once they are under 0.35 eV/Å and two steps have gained under 0.03 eV.", "check_against_measurements": {"summary": "This method failed its comparison with measurements on such contacts. Against 8 published barriers of cleanly laid or reacted contacts on bare 6H-SiC, it was 0.39 eV off (root mean square), and 0.18 eV too high on average. Seven more, on oxygen-covered 3C-SiC, were 0.71 eV too low. Over all 15, the difference between two contacts was 0.51 eV off, which is worse than the 0.41 eV of predicting none, and had the right sign in only 12 of 23 pairs that differ by 0.2 eV or more. Most compounds, and interface energies, are unchecked. The calculated gaps are 0.11 to 0.14 eV under the measured ones in Hara's thesis (Kyoto University). So these values are this method's, and aren't known to be a real contact's.", "properties": {}}, "notes": ["with one cell, the barrier is that of the arrangement found, and another search could give a different one", "on this polar face the barrier is rough, as the potential's slope in the semiconductor's middle is followed in a straight line to the face", "every interface is clean and at 0 K; the search lets the outer 3 to 4 Å of each crystal mix, which for a reactive metal can take up most or all of the contact, as that may be only 11 Å thick", "the search is short and can miss the lowest arrangement, and the barriers have no image lowering or band bending", "the k-mesh is shifted to leave out the zone's centre, so states at a band's very edge aren't sampled; a negative barrier means that the Fermi level lies in the band, and its size is rough", "VASP supplied the band edges' small steps from the k-mesh to the true extrema, and the spin–orbit shift", "the search could add or remove outer atoms, so the element that meets the contact needn't be the one that usually ends this face"], "electron_barrier_eV": 0.74, "hole_barrier_eV": 2.17, "hse06_band_gap_eV": 2.91, "interface_energy_J_per_m2": 1.73, "interface_energy_with_no_reservoir_J_per_m2": 1.79, "values_are": "means over the cells", "cells_without_a_result": 0, "barrier_standard_error_eV": 0.27, "barrier_standard_error_is": "from the 0.27 eV by which such a contact's cells usually scatter", "chemical_potentials_against_the_elements_eV": {"Si": -0.36, "C": -0.36, "Zr": -1.19}, "cells": [{"contact_face": "(0001)", "contact_strains_percent": [1.8, 1.8], "area_angstrom2": 57.4, "formula": "C63Si81Zr28", "electron_barrier_eV": 0.74, "hole_barrier_eV": 2.17, "interface_energy_J_per_m2": 1.73, "rough_electron_barrier_at_the_opposite_face_eV": 0.75, "k_mesh": [4, 4, 1], "largest_force_eV_per_angstrom": 0.074, "relaxation_settled": true, "thickest_mixed_layer_angstrom": 0.0, "contact_atoms": 46, "contact_atoms_over_3.6_angstrom_from_the_semiconductors": 32, "structure_from_the_learned_potential": {"lattice_angstrom": [[-1.538, 7.993, 0.0], [-6.153, -5.329, 0.0], [-3.071, -1.784, 38.241]], "species": ["Zr", "Zr", "Zr", "Si", "Si", "Si", "Zr", "Zr", "Si", "Si", "Si", "Zr", "Zr", "Zr", "C", "C", "C", "C", "C", "C", "C", "Si", "Si", "Si", "Si", "Si", "Si", "Si", "C", "C", "C", "C", "C", "C", "C", "Si", "Si", "Si", "Si", "Si", "Si", "Si", "C", "C", "C", "C", "C", "C", "C", "Si", "Si", "Si", "Si", "Si", "Si", "Si", "C", "C", "C", "C", "C", "C", "C", "Si", "Si", "Si", "Si", "Si", "Si", "Si", "C", "C", "C", "C", "C", "C", "C", "Si", "Si", "Si", "Si", "Si", "Si", "Si", "C", "C", "C", "C", "C", "C", "C", "Si", "Si", "Si", "Si", "Si", "Si", "Si", "C", "C", "C", "C", "C", "C", "C", "Si", "Si", "Si", "Si", "Si", "Si", "Si", "C", "C", "C", "C", "C", "C", "C", "Si", "Si", "Si", "Si", "Si", "Si", "Si", "C", "C", "C", "C", "C", "C", "C", "Si", "Si", "Si", "Si", "Si", "Si", "Si", "Zr", "Zr", "Zr", "Si", "Si", "Si", "Zr", "Zr", "Si", "Si", "Si", "Zr", "Zr", "Zr", "Zr", "Zr", "Si", "Zr", "Si", "Si", "Zr", "Zr", "Zr", "Zr", "Si", "Si", "Zr", "Zr", "Zr", "Si", "Zr", "Zr"], "cartesian_positions_angstrom": [[-1.128, 4.217, -14.831], [-6.158, 2.252, -14.831], [-1.944, -1.124, -14.83], [-3.929, 4.118, -14.814], [-4.671, -0.125, -14.81], [-0.626, 1.35, -14.81], [-4.615, -2.663, -13.514], [-3.078, 1.773, -12.477], [-0.749, 3.083, -12.262], [-5.38, 3.142, -12.258], [-3.108, -0.899, -12.256], [-3.06, 4.947, -12.198], [-5.833, 0.207, -12.197], [-0.341, 0.172, -12.198], [-1.539, 6.216, -10.492], [-3.013, -1.783, -10.436], [-6.192, 3.499, -10.437], [-6.181, -1.72, -10.439], [-3.077, 3.518, -10.361], [-4.59, 0.904, -10.359], [-1.567, 0.902, -10.359], [-4.646, 4.408, -9.794], [-6.166, -3.512, -9.793], [-4.575, -0.901, -9.794], [-1.527, -0.884, -9.735], [-1.551, 4.446, -9.738], [-6.156, 1.762, -9.736], [-3.078, 1.774, -9.688], [-6.146, -3.546, -7.894], [-4.614, -0.899, -7.895], [-4.626, 4.443, -7.895], [-1.53, -0.893, -7.859], [-1.54, 4.45, -7.861], [-6.162, 1.77, -7.859], [-3.077, 1.776, -7.828], [-4.616, -2.665, -7.242], [-6.149, -0.005, -7.235], [-6.153, -5.323, -7.235], [-3.084, 5.325, -7.236], [-4.622, 2.668, -7.23], [-3.078, -0.008, -7.23], [-1.533, 2.667, -7.23], [-4.616, -2.665, -5.35], [-6.151, -0.001, -5.347], [-3.08, -0.005, -5.344], [-4.619, 2.668, -5.344], [-0.002, 0.003, -5.347], [-1.535, 2.664, -5.344], [-3.08, 5.326, -5.347], [-6.152, -3.552, -4.715], [-1.538, 4.44, -4.717], [-4.616, -0.891, -4.715], [-6.155, 1.777, -4.717], [-1.54, -0.89, -4.717], [-3.077, 1.776, -4.718], [-4.617, 4.442, -4.715], [-6.153, -3.553, -2.831], [-1.538, 4.441, -2.831], [-4.615, -0.888, -2.831], [-6.153, 1.776, -2.831], [-1.538, -0.888, -2.831], [-3.077, 1.776, -2.831], [-4.615, 4.441, -2.831], [-1.538, 0.888, -2.204], [-3.077, 3.553, -2.204], [-6.153, -1.776, -2.204], [-1.538, 6.217, -2.204], [-3.077, -1.776, -2.204], [-4.615, 0.888, -2.204], [-6.153, 3.553, -2.204], [-1.538, 0.888, -0.317], [-3.077, 3.553, -0.317], [-6.153, -1.776, -0.317], [-1.538, 6.217, -0.317], [-3.077, -1.776, -0.317], [-4.615, 0.888, -0.317], [-6.153, 3.553, -0.317], [-4.615, -2.664, 0.314], [-6.153, 0.0, 0.314], [-3.077, 0.0, 0.314], [-4.615, 2.664, 0.314], [0.0, 0.0, 0.314], [-1.538, 2.664, 0.314], [-3.077, 5.329, 0.314], [-4.615, -2.664, 2.206], [-6.153, 0.0, 2.206], [-3.077, 0.0, 2.206], [-4.615, 2.664, 2.206], [0.0, 0.0, 2.206], [-1.538, 2.664, 2.206], [-3.077, 5.329, 2.206], [-1.538, 0.888, 2.831], [-3.077, 3.553, 2.831], [-6.153, -1.776, 2.831], [-1.538, 6.217, 2.831], [-3.077, -1.776, 2.831], [-4.615, 0.888, 2.831], [-6.153, 3.553, 2.831], [-1.538, 0.889, 4.722], [-3.08, 3.56, 4.728], [-6.161, -1.773, 4.721], [-1.532, 6.223, 4.721], [-3.08, -1.782, 4.728], [-4.614, 0.881, 4.721], [-6.146, 3.553, 4.728], [-6.148, -3.549, 5.335], [-1.544, 4.453, 5.347], [-4.622, -0.898, 5.347], [-6.14, 1.776, 5.348], [-1.538, -0.894, 5.335], [-3.082, 1.78, 5.335], [-4.615, 4.441, 5.372], [-3.085, 1.782, 7.218], [-6.146, -3.546, 7.218], [-1.537, -0.895, 7.219], [-1.548, 4.462, 7.247], [-6.131, 1.777, 7.248], [-4.628, -0.906, 7.247], [-4.614, 4.442, 7.303], [-1.54, 2.67, 7.812], [-3.08, -0.002, 7.812], [-7.687, 2.666, 7.814], [-6.153, 0.002, 7.875], [-4.63, -2.674, 7.912], [-4.599, 2.658, 7.912], [-3.078, 5.349, 7.912], [-1.544, 2.669, 9.67], [-3.08, -0.005, 9.67], [-7.687, 2.668, 9.673], [-6.154, 0.002, 9.792], [-4.591, 2.652, 9.868], [-4.64, -2.679, 9.869], [-3.08, 5.359, 9.869], [-2.992, 1.722, 10.366], [-1.536, -0.786, 10.366], [-6.244, -3.598, 10.367], [-1.526, 4.41, 10.384], [-4.596, -0.86, 10.387], [-6.188, 1.782, 10.39], [-4.615, 4.441, 10.482], [-4.291, 2.493, 12.544], [-4.925, -2.855, 12.545], [-3.081, 5.696, 12.547], [-1.599, 3.452, 12.635], [-3.717, -0.454, 12.634], [-6.979, 2.334, 12.64], [-1.538, 0.89, 13.355], [-6.146, 0.004, 13.701], [-6.098, -2.526, 15.14], [-2.209, 6.553, 15.139], [-3.982, 1.308, 15.14], [-3.481, -1.52, 15.208], [-6.161, 3.075, 15.208], [-2.646, 3.784, 15.208], [-1.531, 0.892, 16.476], [-6.148, 0.002, 16.546], [-3.665, -0.448, 17.918], [-3.027, 5.812, 17.923], [-1.625, 3.407, 17.92], [-6.999, 2.377, 17.921], [-5.046, -2.866, 17.926], [-4.217, 2.391, 17.925], [-6.147, 0.002, 19.326], [-1.533, 0.89, 19.313], [-6.045, -2.498, 20.696], [-2.206, 6.491, 20.697], [-2.638, 3.757, 20.687], [-6.187, 3.078, 20.686], [-3.464, -1.503, 20.688], [-4.035, 1.335, 20.697], [-1.532, 0.889, 22.025], [-6.146, -0.002, 22.228]]}, "structure_relaxed_in_r2scan": {"lattice_angstrom": [[-1.538, 7.993, 0.0], [-6.153, -5.329, 0.0], [-3.078, -1.743, 38.33]], "species": ["Zr", "Zr", "Zr", "Si", "Si", "Si", "Zr", "Zr", "Si", "Si", "Si", "Zr", "Zr", "Zr", "C", "C", "C", "C", "C", "C", "C", "Si", "Si", "Si", "Si", "Si", "Si", "Si", "C", "C", "C", "C", "C", "C", "C", "Si", "Si", "Si", "Si", "Si", "Si", "Si", "C", "C", "C", "C", "C", "C", "C", "Si", "Si", "Si", "Si", "Si", "Si", "Si", "C", "C", "C", "C", "C", "C", "C", "Si", "Si", "Si", "Si", "Si", "Si", "Si", "C", "C", "C", "C", "C", "C", "C", "Si", "Si", "Si", "Si", "Si", "Si", "Si", "C", "C", "C", "C", "C", "C", "C", "Si", "Si", "Si", "Si", "Si", "Si", "Si", "C", "C", "C", "C", "C", "C", "C", "Si", "Si", "Si", "Si", "Si", "Si", "Si", "C", "C", "C", "C", "C", "C", "C", "Si", "Si", "Si", "Si", "Si", "Si", "Si", "C", "C", "C", "C", "C", "C", "C", "Si", "Si", "Si", "Si", "Si", "Si", "Si", "Zr", "Zr", "Zr", "Si", "Si", "Si", "Zr", "Zr", "Si", "Si", "Si", "Zr", "Zr", "Zr", "Zr", "Zr", "Si", "Zr", "Si", "Si", "Zr", "Zr", "Zr", "Zr", "Si", "Si", "Zr", "Zr", "Zr", "Si", "Zr", "Zr"], "cartesian_positions_angstrom": [[-1.124, 4.201, -14.89], [-6.144, 2.246, -14.89], [-1.936, -1.15, -14.879], [-3.908, 4.089, -14.849], [-4.666, -0.134, -14.858], [-0.632, 1.31, -14.846], [-4.618, -2.67, -13.603], [-3.081, 1.775, -12.418], [-0.724, 3.078, -12.296], [-5.384, 3.166, -12.289], [-3.134, -0.918, -12.294], [-3.049, 4.918, -12.239], [-5.821, 0.225, -12.24], [-0.364, 0.18, -12.234], [-1.54, 6.221, -10.481], [-3.026, -1.769, -10.434], [-6.176, 3.509, -10.432], [-6.183, -1.733, -10.436], [-3.074, 3.524, -10.355], [-4.592, 0.908, -10.354], [-1.567, 0.904, -10.353], [-4.64, 4.417, -9.793], [-6.164, -3.515, -9.792], [-4.58, -0.894, -9.794], [-1.531, -0.88, -9.748], [-1.547, 4.448, -9.75], [-6.152, 1.768, -9.748], [-3.077, 1.777, -9.682], [-6.145, -3.546, -7.888], [-4.615, -0.897, -7.889], [-4.624, 4.447, -7.889], [-1.53, -0.89, -7.861], [-1.54, 4.451, -7.861], [-6.161, 1.771, -7.86], [-3.077, 1.778, -7.824], [-4.615, -2.663, -7.242], [-6.151, -0.001, -7.237], [-6.153, -5.325, -7.237], [-3.08, 5.329, -7.237], [-4.622, 2.669, -7.233], [-3.076, -0.007, -7.233], [-1.532, 2.67, -7.234], [-4.615, -2.664, -5.347], [-6.149, -0.001, -5.344], [-3.079, -0.004, -5.343], [-4.618, 2.669, -5.343], [-0.001, 0.005, -5.344], [-1.533, 2.666, -5.343], [-3.08, 5.327, -5.344], [-6.151, -3.551, -4.716], [-1.537, 4.442, -4.718], [-4.615, -0.89, -4.716], [-6.154, 1.778, -4.718], [-1.539, -0.889, -4.718], [-3.077, 1.777, -4.721], [-4.617, 4.443, -4.716], [-6.153, -3.553, -2.831], [-1.538, 4.441, -2.831], [-4.615, -0.888, -2.831], [-6.153, 1.776, -2.831], [-1.538, -0.888, -2.831], [-3.077, 1.776, -2.831], [-4.615, 4.441, -2.831], [-1.538, 0.888, -2.204], [-3.077, 3.553, -2.204], [-6.153, -1.776, -2.204], [-1.538, 6.217, -2.204], [-3.077, -1.776, -2.204], [-4.615, 0.888, -2.204], [-6.153, 3.553, -2.204], [-1.538, 0.888, -0.317], [-3.077, 3.553, -0.317], [-6.153, -1.776, -0.317], [-1.538, 6.217, -0.317], [-3.077, -1.776, -0.317], [-4.615, 0.888, -0.317], [-6.153, 3.553, -0.317], [-4.615, -2.664, 0.314], [-6.153, 0.0, 0.314], [-3.077, 0.0, 0.314], [-4.615, 2.664, 0.314], [0.0, 0.0, 0.314], [-1.538, 2.664, 0.314], [-3.077, 5.329, 0.314], [-4.615, -2.664, 2.206], [-6.153, 0.0, 2.206], [-3.077, 0.0, 2.206], [-4.615, 2.664, 2.206], [0.0, 0.0, 2.206], [-1.538, 2.664, 2.206], [-3.077, 5.329, 2.206], [-1.538, 0.888, 2.831], [-3.077, 3.553, 2.831], [-6.153, -1.776, 2.831], [-1.538, 6.217, 2.831], [-3.077, -1.776, 2.831], [-4.615, 0.888, 2.831], [-6.153, 3.553, 2.831], [-1.537, 0.886, 4.717], [-3.077, 3.557, 4.723], [-6.157, -1.776, 4.716], [-1.532, 6.219, 4.716], [-3.08, -1.783, 4.724], [-4.613, 0.88, 4.716], [-6.145, 3.549, 4.723], [-6.146, -3.552, 5.332], [-1.539, 4.448, 5.347], [-4.621, -0.897, 5.348], [-6.142, 1.771, 5.348], [-1.537, -0.896, 5.332], [-3.081, 1.778, 5.333], [-4.613, 4.438, 5.366], [-3.082, 1.778, 7.21], [-6.143, -3.552, 7.209], [-1.536, -0.9, 7.208], [-1.538, 4.451, 7.241], [-6.137, 1.769, 7.244], [-4.622, -0.901, 7.244], [-4.613, 4.436, 7.289], [-1.535, 2.658, 7.817], [-3.071, -0.002, 7.817], [-7.692, 2.663, 7.817], [-6.151, -0.004, 7.89], [-4.625, -2.672, 7.901], [-4.603, 2.651, 7.903], [-3.07, 5.337, 7.897], [-1.532, 2.65, 9.667], [-3.063, 0.002, 9.669], [-7.697, 2.663, 9.669], [-6.15, -0.004, 9.815], [-4.602, 2.64, 9.849], [-4.632, -2.667, 9.844], [-3.06, 5.339, 9.837], [-2.985, 1.731, 10.386], [-1.539, -0.808, 10.379], [-6.227, -3.608, 10.384], [-1.522, 4.373, 10.405], [-4.564, -0.847, 10.403], [-6.212, 1.791, 10.408], [-4.609, 4.438, 10.475], [-4.266, 2.499, 12.577], [-4.928, -2.892, 12.576], [-3.12, 5.72, 12.6], [-1.571, 3.465, 12.667], [-3.75, -0.44, 12.659], [-6.998, 2.321, 12.665], [-1.553, 0.906, 13.458], [-6.156, 0.024, 13.803], [-6.122, -2.522, 15.185], [-2.232, 6.577, 15.196], [-3.975, 1.334, 15.193], [-3.507, -1.504, 15.237], [-6.16, 3.086, 15.224], [-2.678, 3.825, 15.22], [-1.548, 0.902, 16.518], [-6.159, 0.025, 16.582], [-3.681, -0.434, 17.965], [-3.047, 5.821, 17.976], [-1.617, 3.42, 17.963], [-7.009, 2.392, 17.959], [-5.026, -2.858, 17.977], [-4.222, 2.407, 17.973], [-6.152, 0.024, 19.358], [-1.546, 0.896, 19.341], [-6.073, -2.49, 20.723], [-2.229, 6.506, 20.717], [-2.66, 3.777, 20.72], [-6.196, 3.092, 20.709], [-3.478, -1.488, 20.722], [-4.032, 1.364, 20.715], [-1.546, 0.887, 22.063], [-6.145, 0.01, 22.217]]}}], "notes_on_the_results": {"notes": ["the search could add or remove atoms at the chemical potentials given, as if from a reservoir, and the interface energy includes what that gained; had the two crystals been their only source, with pure elements left over, the same cells would give 1.79 J/m², or less if those elements reacted in turn"]}, "run_times": ["structure search with the learned potential PET-MAD (172 atoms): 1,038 s on 16 vCPUs (AMD EPYC).", "r²SCAN relaxation in our DFT code (172 atoms): 110 s on 16 vCPUs (AMD EPYC).", "r²SCAN single point in our DFT code (172 atoms): 405 s on 16 vCPUs (AMD EPYC)."]}